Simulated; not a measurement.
{"material": "amorphous Zn₆₄In₁₈Sn₁₈ oxide", "nominal_atomic_percent": {"In": 7.93, "O": 55.95, "Sn": 7.93, "Zn": 28.19}, "how_its_cells_were_made": "The learned potential PET-MAD-S 1.6 cooled 6 melts of about 101 atoms (starting temperature 2500 to 3600 K) at 55 to 80 K/ps, with its pressure corrected to DFT's, to 45% of their starting temperature, and then to 300 K in a few ps. VASP, in r²SCAN+rVV10 without spin, then relaxed each glass's atoms and volume at 0 K. Springs kept the hot anions from pairing. So fast a quench leaves more disorder than a real glass has, and the composition may really crystallise or unmix.", "cell": "Number 3 of 6. One cell's values scatter about the glass's.", "atoms_in_the_cell": {"In": 8, "O": 56, "Sn": 8, "Zn": 28}, "structure": {"method": "A learned potential's quench, last relaxed in r²SCAN+rVV10 by our DFT code.", "cubic_cell_side_angstrom": 10.692, "positions_angstrom": {"In": [[4.46, 1.17, 3.24], [9.8, 6.54, 1.91], [6.74, 2.13, 5.99], [1.85, 4.16, 2.7], [8.57, 10.18, 0.52], [9.24, 3.99, 4.23], [4.27, 2.58, 7.85], [5.06, 4.12, 3.8]], "O": [[1.0, 0.09, 7.48], [9.88, 4.96, 6.05], [2.72, 4.88, 0.84], [9.14, 6.1, 8.53], [1.46, 0.07, 2.1], [9.23, 10.17, 5.4], [9.11, 9.58, 9.29], [9.44, 7.18, 3.99], [5.56, 7.12, 2.93], [0.33, 2.33, 4.45], [2.86, 5.31, 8.59], [9.78, 8.6, 1.58], [5.1, 3.68, 9.46], [6.08, 9.3, 6.82], [2.42, 7.77, 2.05], [7.95, 6.15, 1.04], [1.08, 7.23, 9.62], [5.25, 4.74, 1.6], [5.98, 2.48, 2.82], [3.39, 5.52, 3.55], [3.18, 8.58, 7.63], [10.62, 5.14, 0.58], [3.24, 2.92, 3.6], [4.64, 10.04, 9.62], [2.47, 3.05, 6.73], [9.86, 2.11, 7.45], [1.84, 9.96, 10.19], [6.67, 9.25, 0.69], [6.18, 6.8, 9.02], [5.12, 3.44, 5.85], [0.15, 5.13, 3.32], [5.86, 0.53, 4.9], [8.3, 2.19, 4.64], [0.74, 9.14, 4.24], [4.65, 6.02, 6.47], [0.37, 3.83, 9.08], [7.48, 8.94, 3.69], [9.14, 0.35, 2.48], [7.2, 4.9, 3.94], [4.37, 10.03, 2.22], [3.99, 0.61, 7.2], [6.36, 1.63, 8.02], [3.79, 1.63, 0.98], [2.93, 0.38, 4.5], [10.36, 1.27, 10.45], [8.41, 3.71, 9.75], [8.79, 3.35, 2.02], [2.5, 1.69, 9.23], [7.13, 1.22, 0.43], [4.04, 7.17, 10.66], [1.91, 6.31, 5.88], [7.26, 6.87, 6.01], [7.53, 3.85, 7.06], [3.77, 8.64, 4.59], [0.93, 2.67, 1.45], [10.58, 7.91, 7.04]], "Sn": [[1.87, 1.09, 0.41], [1.46, 5.31, 9.98], [9.91, 3.21, 0.33], [2.8, 10.31, 8.47], [9.31, 4.11, 7.86], [2.52, 9.45, 3.25], [9.5, 9.22, 3.51], [4.05, 6.43, 1.84]], "Zn": [[0.32, 6.36, 4.91], [5.73, 7.5, 7.19], [5.8, 10.54, 8.18], [6.86, 2.53, 9.68], [5.57, 8.32, 10.14], [7.7, 1.71, 2.59], [7.76, 6.02, 9.87], [1.13, 2.31, 7.92], [6.39, 5.11, 6.23], [0.37, 9.54, 6.12], [2.29, 8.24, 0.17], [10.09, 0.41, 8.65], [10.03, 7.95, 8.97], [7.22, 9.82, 5.39], [7.24, 6.92, 4.04], [5.35, 0.28, 0.53], [7.18, 4.63, 1.9], [4.3, 3.41, 0.56], [5.95, 8.94, 2.49], [3.62, 6.87, 5.01], [2.96, 4.9, 6.65], [1.78, 7.35, 7.54], [4.63, 5.67, 9.27], [9.77, 1.35, 5.63], [0.15, 1.29, 2.85], [4.36, 10.06, 5.73], [9.01, 6.85, 6.62], [2.2, 2.06, 5.09]]}}, "density": {"method": "The volume that VASP's r²SCAN+rVV10 gave after the learned potential's quench.", "known_error": "It was 4% from the measured density (root mean square) in 45 oxide glasses and dense films.", "g_per_cm3": 6.24}, "thermal_conductivity": {"method": "Calculated by the harmonic theory of Allen and Feldman, in r²SCAN+rVV10 without spin, by our plane-wave PAW DFT code. That relaxed the cell's atoms again at its volume, to 0.003 eV/Å, and found its force constants by perturbation theory, at 500 eV and Γ. They were interpolated to 4×4×4 wavevectors, with the long-ranged forces of the Born charges. A mode's diffusivity sums its couplings to the others by the heat flux, and we gave that sum's delta function a Gaussian's standard deviation of 0.96 meV, which is four spacings of the lower half of the modes. The modes have Bose–Einstein statistics, and the structure is frozen at every temperature. Anharmonicity, the long free paths of sound waves, any electrons' heat and a film's interfaces are left out.", "known_error": "It usually reads low, and it failed its check on films. For about 55 bulk oxide glasses at room temperature, it gave a median 0.8 of the measured value, and 0.65 to 1.1 for eight in ten. About a quarter of those were measured as diffusivities, which we multiplied by our own heat capacities. For 19 oxide and nitride films the median was 0.8 too, but that range was 0.5 to 1.6, and it predicted the changes between one laboratory's films no better than assuming none. In–Zn and In–Ga–Zn oxides read 0.45 to 0.75, and no oxide of Hf or Zr could be checked. Other temperatures are nearly unchecked, and the cold values can be much lower still, as Si₃N₄'s was at 100 K.", "at_300_k_w_per_m_k": 0.784, "along_x_y_and_z_at_300_k_w_per_m_k": [0.745, 0.831, 0.776], "by_temperature_w_per_m_k": {"100 K": 0.454, "150 K": 0.589, "200 K": 0.68, "250 K": 0.742, "300 K": 0.784, "400 K": 0.835, "500 K": 0.862, "600 K": 0.878}}, "dielectric_response": {"method": "Perturbation theory in r²SCAN+rVV10 by our DFT code, on a shifted 2×2×2 mesh, with the ions' part from the harmonic modes at Γ. One soft mode can dominate that part in a cell.", "known_error": "These weren't themselves checked against measurements. In 356 oxide cells both constants were a median 2% above those of a method in VASP, whose static constant erred by about 25% against measured oxides. That one was 1.6 to 1.8 times too high for five of nine films with much La or Zr, and only 0.4 to 0.6 of the four highest measured constants, those of Nb₂O₅, SrTa₂O₆, LaLuO₃ and a bismuth borate.", "electronic_dielectric_constant": 4.43, "static_dielectric_constant": 15.9, "mean_born_charges_e": {"In": 3.26, "O": -2.1, "Sn": 3.96, "Zn": 2.13}}, "run_times": ["r²SCAN+rVV10 relaxation, perturbation theory with a field and Allen–Feldman sums in our DFT code (100 atoms): 727 s on 16 vCPUs (AMD EPYC)."]}